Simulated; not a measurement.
{"formula": "CaTe", "space_group": "Fm-3m", "property": "surface energy and band edges", "of": {"face": "(2 1 0)", "termination": "CaTe, with CaTe at 1.42 Å beneath it as cut"}, "method": {"name": "r²SCAN+rVV10 on a slab, with HSE06 for the band edges that are marked so", "program": "dft", "known_error": "In our tests on ten faces, ionisation energies were on average 0.4 eV off in HSE06 and 0.8 in r²SCAN, and up to 1.1 and 1.7 too low (MgO), and seven faces' affinities 0.3 and 0.4 eV off on average, and up to 0.9 and 1.2; the surface energy is untested."}, "notes": ["The cut breaks 13.3 Ca–Te (3.17 Å) bonds per nm², for the two new faces together.", "The slab is bare and stoichiometric. A learned potential (PET-OMat) chose its cut and starting positions, from which r²SCAN+rVV10 relaxed it, with its middle held. A reconstruction may have been missed.", "The remaining notes are on the crystal's structure and ground state.", "The gap in r²SCAN+rVV10 is typically 20 to 30% too narrow, by our tests.", "With spin–orbit coupling a gap in r²SCAN+rVV10 is usually too narrow, so it needn't be nearer the real one than the gap without."], "caution": "The crystal's structure or ground state is in some doubt; see the notes after the results.", "structure": {"cell": {"a": 6.347}, "sites": [["Ca", "4a", 0, 0, 0], ["Te", "4b", 0.5, 0.5, 0.5]], "relaxed_in": "r²SCAN+rVV10", "starting_structure": "a measured one from the Crystallography Open Database", "slab": {"atoms": 30, "thickness_A": 21.3, "surface_cell": {"a": 6.35, "b": 7.77, "gamma": 114.1}}}, "values": {"surface_energy_J_per_m2": 0.67, "ionisation_energy_eV": 4.8, "electron_affinity_eV": 2.92, "ionisation_energy_hse06_eV": 4.98, "electron_affinity_hse06_eV": 2.7, "gap_at_face_eV": 1.88, "tensile_surface_stress_averaged_over_directions_N_per_m": 0.5, "outer_atoms_move_out_from_slab_middle_A": {"Ca": -0.2, "Te": 0.1}}, "measured": ["Measured on CaTe (Fm-3m): electron affinity 3.53 eV (temperature dependence of conductivity and thermionic emission)."], "ground_state": {"method": "r²SCAN+rVV10", "program": "dft", "energy_above_hull_meV_per_atom": 0, "magnetic_order": "none"}, "notes_on_the_results": {"notes": ["The values leave out spin–orbit coupling, which takes the crystal's gap from 1.88 to 1.60 eV, and can move both band edges.", "Another cut of this face gives 0.69 J/m².", "The remaining notes are on the crystal's structure and ground state.", "Learned potentials relaxed some other structures of this formula and put them higher, and DFT didn't calculate them, so one may still be lower."]}, "run_times": {"this_property": ["The learned potential PET-OMat, first guess at the structure, which DFT may not use (2 atoms): 15 s on 4 vCPUs (AMD EPYC).", "The learned potential PET-OMat, screening and relaxations of candidate slabs, 3 runs (at most 128 atoms): from 20 s (1 face) to 44 s (8 faces) on 16 vCPUs, summing to 89 s.", "r²SCAN+rVV10 relaxation in a fixed cell (10 atoms, 16 k-points, cell with vacuum, 4 steps): 21 s on 4 vCPUs (Intel Xeon Platinum 8124M).", "r²SCAN+rVV10 single point, 2 runs: 3 s (2 atoms, 200 k-points) and 13 s (10 atoms, 25 k-points, cell with vacuum) on 4 vCPUs.", "r²SCAN+rVV10 relaxation in a fixed cell (14 atoms, 16 k-points, cell with vacuum, 3 steps): 19 s on 4 vCPUs (Intel Xeon).", "r²SCAN+rVV10 relaxation in a fixed cell, 8 runs (cell with vacuum): from 5 s (14 atoms, 12 k-points, 4 steps) to 57 s (60 atoms, 6 k-points, 5 steps) on 16 vCPUs (AMD EPYC), summing to 3.1 min.", "r²SCAN+rVV10 single point, 11 runs: from 8 s (2 atoms, 220 k-points) to 85 s (20 atoms, 20 k-points, cell with vacuum) on 4 vCPUs (Intel Xeon), summing to 4.8 min.", "r²SCAN+rVV10 single point, 7 runs (cell with vacuum): from 12 s (22 atoms, 16 k-points) to 2.1 min (60 atoms, 8 k-points) on 16 vCPUs, summing to 4.1 min.", "r²SCAN+rVV10 single point with band energies, 5 runs (cell with vacuum): from 8 s (14 atoms, 25 k-points, bands at 23 k-points) to 4.0 min (60 atoms, 8 k-points, bands at 14 k-points) on 16 vCPUs, summing to 5.7 min.", "r²SCAN+rVV10 single point with band energies (2 atoms, 5×5×5 k-mesh, bands at 1 k-point): 4 s on 4 vCPUs (Intel Xeon).", "HSE06 single point with band energies (2 atoms, 5×5×5 k-mesh, bands at 1 k-point): 12 s on 16 vCPUs (Intel Xeon).", "HSE06 single point, 5 runs (cell with vacuum): from 5 s (10 atoms, 9 k-points) to 49 s (22 atoms, 4 k-points) on 16 vCPUs, summing to 2.8 min.", "Together these used 5.0 vCPU-hours.", "These runs were for 5 cuts of its faces together."]}}